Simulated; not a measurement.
{"formula": "TlAmMo2O8", "space_group": "P4/nnc", "property": "band gap", "method": {"name": "HSE06, without phonons or spin–orbit coupling", "program": "our DFT code", "known_error": "We have no test on such magnets, and in our tests on four magnetic dioxides of actinides HSE06 missed the measured gap by 0.3 eV on average."}, "notes": ["The least direct gap is taken within one spin.", "With americium this gap may depend on the code: in our one test, of its diiodide, VASP's was 0.4 eV narrower than our DFT code's.", "Spin–orbit coupling, which is left out, may narrow this gap.", "In our tests on 202 insulators with thallium, it took 0.15 eV off the gap in the median, and up to 1.0.", "HSE06's band edges were sought on its k-mesh, at points where the ground state's bands lie at or near their edges, and where its own levels pointed to a narrower gap. So a place that symmetry doesn't fix is usually taken from those bands, and is only rough.", "HSE06 with spin–orbit coupling isn't set up here for magnets.", "Coordinates of k are in the reciprocal axes of the conventional cell.", "The remaining notes are on the crystal's structure and ground state.", "Nearly all the compounds of Am from which the hull is built are copies of like elements' compounds, so a missing competing phase is likelier than usual.", "A partly filled 5f shell has several states in r²SCAN, and a calculation can end in one that is up to 0.1 eV per atom above the lowest, with another gap and another ranking of the magnetic orders. In our tests against measurement, r²SCAN bound trivalent americium too weakly, by about 0.8 eV for each Am atom, and tetravalent by 0.4. So it can make americium divalent where it really isn't.", "The ground state's moments on americium are the spins alone, without the orbital moments that spin–orbit coupling brings. In trivalent americium, the usual kind, the orbital moment cancels the spin, so americium may really have no moment.", "r²SCAN puts the filled 5f levels of americium too high and the empty ones too low, so the real gap may be much wider than r²SCAN's, as it was by 1.5 to 2 eV in our tests of three dioxides.", "The ground state's two gaps alone don't show whether spin–orbit coupling has inverted the bands.", "r²SCAN can choose the wrong magnetic order, or give one to a crystal that really has none."], "caution": "The crystal's structure or ground state is in some doubt; see the notes after the results.", "structure": {"origin_choice": 2, "cell": {"a": 6.299, "c": 9.544}, "sites": [["Tl", "2a", 0.25, 0.25, 0.25], ["Am", "2b", 0.25, 0.25, 0.75], ["Mo", "4d", 0.25, 0.75, 0], ["O", "16k", 0.0549, 0.6375, 0.111]], "relaxed_in": "r²SCAN", "starting_structure": "a guess, made by putting other elements into another crystal's structure, with its cell estimated from like compounds, by learned potentials and a fit to DFT's volumes"}, "values": {"band_gap_eV": 3.12, "gap_type": "indirect", "valence_top_at": "near k = (0.5, 0.21, 0.5)", "conduction_bottom_at": "Γ", "least_direct_gap_eV": 3.17, "least_direct_gap_at": "Γ", "band_gap_with_spin_orbit_eV": null}, "ground_state": {"method": "r²SCAN", "program": "our DFT code", "energy_above_hull_meV_per_atom": 0, "band_gap_eV": 0.57, "band_gap_with_spin_orbit_eV": 0.16, "magnetic_order": "ferromagnetic", "kind_of_order_is_decided_in_this_method": false}, "notes_on_the_results": {"notes": ["Both edges belong to the majority spin.", "The remaining notes are on the crystal's structure and ground state.", "The magnetic order is undecided, since the lowest states are too close to rank with confidence.", "The gap depends on the order: in r²SCAN and on the same k-points, another state, with opposed spins and no net moment, has a gap that is 0.14 eV wider."]}, "run_times": {"this_property": ["Our DFT code, HSE06 single point with band energies (24 atoms, 32 k-points, bands at 1 k-point, spin-polarised): 6.5 min on 16 vCPUs (Intel Xeon).", "Our DFT code, HSE06 single point with band energies (24 atoms, 32 k-points, bands at 1 k-point, spin-polarised): 2.3 min on 32 vCPUs (Intel Xeon).", "Our DFT code, PBEsol+U single point, 2 runs (24 atoms, 8 k-points, spin-polarised): 34 s each on 4 vCPUs (Intel Xeon).", "Our DFT code, PBEsol+U search for the lowest filling of the orbitals (24 atoms, 8 k-points, spin-polarised, light settings): 2.0 min on 4 vCPUs (Intel Xeon).", "Together these used 3.2 vCPU-hours."]}}